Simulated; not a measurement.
{"formula": "HgZn2Se3", "space_group": "Cc", "property": "piezoelectric response", "method": {"name": "r²SCAN+rVV10, from the Berry phases and stresses of strained cells, the Born charges and the vibrations at Γ, at 0 K, with the response to a field in r²SCAN", "program": "dft", "known_error": "In our tests of r²SCAN on three crystals like wurtzite, d₃₃ was 2 to 20% from the measured one, and a soft crystal's coefficients, or those whose electrons' and atoms' parts largely cancel, can be much further off."}, "notes": ["The coefficients are the independent ones of one domain, in Voigt's notation, with x along a and y in the plane of a and b. e is for a held strain, and d for a free crystal. Both change sign in the inverted crystal.", "The values leave out spin–orbit coupling.", "The remaining notes are on the crystal's structure and ground state.", "Without spin–orbit coupling, a narrow gap in r²SCAN+rVV10 of a compound of Sb, Te, Hg or Tl can be too wide as well as too narrow.", "With spin–orbit coupling a gap in r²SCAN+rVV10 is usually too narrow, so it needn't be nearer the real one than the gap without."], "caution": "Some of these results are doubtful; see the notes after them.", "values": {"largest_longitudinal_e_C_per_m2": 0.25, "largest_longitudinal_d_pC_per_N": 3.7, "largest_shear_d_pC_per_N": 6.8, "size_of_hydrostatic_d_pC_per_N": 0.6, "largest_longitudinal_g_mV_m_per_N": 32.0, "largest_thickness_coupling_k2_percent": 0.5, "largest_shear_thickness_coupling_k2_percent": 1.3, "largest_clamped_film_e31f_C_per_m2": 0.23, "largest_harvesting_figure_GPa": 0.48, "e_C_per_m2": {"e11": -0.17, "e12": 0.17, "e13": -0.02, "e15": -0.12, "e24": -0.14, "e26": 0.17, "e31": -0.09, "e32": -0.06, "e33": 0.25, "e35": 0.01}, "d_pC_per_N": {"d11": -2.6, "d12": 2.6, "d13": -0.2, "d15": -3.8, "d24": -4.8, "d26": 4.8, "d31": -1.9, "d32": -1.0, "d33": 3.5, "d35": 0.9}, "elastic_constants_GPa": {"C11": 100, "C12": 48.5, "C13": 40.6, "C22": 101, "C23": 40.5, "C33": 105, "C44": 19.6, "C55": 19.3, "C66": 26.2, "C15": 9.1, "C25": -8.5, "C35": 0.4, "C46": -8.7}}, "structure": {"cell": {"a": 7.094, "b": 12.335, "c": 7.073, "beta": 109.09}, "sites": [["Hg", "4a", 0, 0.0873, 0], ["Zn", "4a", 0.0025, 0.417, 0.0037], ["Zn", "4a", 0.0034, 0.2545, 0.5056], ["Se", "4a", 0.1055, 0.4184, 0.3698], ["Se", "4a", 0.1379, 0.2629, 0.8726], ["Se", "4a", 0.1405, 0.0947, 0.3961]], "relaxed_in": "r²SCAN+rVV10", "starting_structure": "a calculated one from the Alexandria database"}, "ground_state": {"method": "r²SCAN+rVV10", "program": "dft", "energy_above_hull_meV_per_atom": 15, "magnetic_order": "none"}, "notes_on_the_results": {"notes": ["The longitudinal e is largest in size along (x, y, z) = (0.00, 0.00, 1.00), at +0.25 C/m². Of that, −0.92 comes from the electrons with the atoms held, and +1.17 from the atoms' shifts.", "A plate's most nearly longitudinal thickness vibration has a coupling k² of up to 0.5%, with the plate's normal along (x, y, z) = (0.00, 0.00, 1.00). Along it, the static permittivity with the cell held is 13.2, and the stiffness against stretching is 105 GPa. A shear thickness vibration's k² is up to 1.3%, with the normal along b. Its motion is along (x, y, z) = (0.82, 0.00, −0.57), with an e of 0.22 C/m² in size and a stiffness at zero field of 32.2 GPa. The static permittivity along that normal is 12.7.", "In a film that its substrate holds in the plane, the transverse coefficient e₃₁,f, which is the charge on its faces for a stretch in the plane, is up to 0.23 C/m² in size, with the film's normal along (x, y, z) = (−0.46, 0.81, 0.36). With that normal, e₃₁,f is +0.23 C/m² for a stretch along (x, y, z) = (0.02, −0.39, 0.92), against +0.21 for one across that. Of the +0.23, −0.79 comes from the electrons with the atoms held, and +1.02 from the atoms' shifts. The harvesting figure e₃₁,f²/ε is up to 0.48 GPa, with the normal along (x, y, z) = (−0.46, 0.81, 0.36), where the film's relative permittivity is 12.9.", "In size, the largest longitudinal d is 3.7 pC/N, along (x, y, z) = (−0.47, 0.81, 0.36). The largest voltage coefficient g of a plate with electrodes on its faces, which is d over the free crystal's permittivity, both along its normal, is 32.0 mV m/N, along (x, y, z) = (−0.46, 0.81, 0.35). The largest shear coefficient of any cut is 6.8 pC/N in size, with the field along b, and the shear in a plane that contains the field. The hydrostatic coefficient, which is the polarisation that an equal pressure on all sides gives, is 0.6 pC/N in size.", "The electrons' and the atoms' parts largely cancel, so e and the figures that follow from it are rough."]}, "run_times": {"this_property": ["r²SCAN+rVV10 finite-difference Γ-point phonons with their ground state (12 atoms, 100 k-points): 5.0 min on 16 vCPUs (AMD EPYC).", "r²SCAN DFPT permittivity and Born charges with their ground state (12 atoms, 100 k-points, further k-points of its own for the field's response): 8 s on one H100 GPU.", "r²SCAN+rVV10 single point with Berry-phase polarisation, 9 runs (12 atoms, 7×7×7 k-mesh): 28 to 57 s each on 16 vCPUs (AMD EPYC), summing to 5.9 min.", "Together these used 2.9 vCPU-hours and 8 s of an H100."]}}